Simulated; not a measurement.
{"material": "amorphous SiO₂/largely crystalline HfO₂ with an oxide layer of 75% Ti and 25% Nb", "family": "dipole layers between amorphous silica and largely crystalline hafnia", "design": {"dopant": "Ti", "codopant": "Nb", "share": 25}, "added_cations_1e14_per_cm2": {"Nb": 1.81, "Ti": 5.44}, "method": "Learned potentials made this structure. NEP89 quenched the two films, and PET-MAD relaxed them, and then, with every mass set to 25 u, melted the middle of the stack at 5000 K, held it at 3200 K for 4.5 ps, cooled it to 1400 K in 9 ps and then to 100 K, and relaxed it. r²SCAN at 500 eV (PAW, Γ point, dipole correction) then relaxed it for up to 12 steps, towards 0.12 eV/Å. Atoms tagged 0 stayed where the potentials put them, and those tagged 2 moved as one body. The undoped stacks' and crystalline oxides' values were calculated beforehand in the DFT code, with the same PAW files. A threshold shift is the vacuum step of a blank, which is the same stack with a layer of HfO₂, less this stack's.", "check_against_measurements": "This method missed its check: for six elements, differences between mean shifts were 0.32 V off, where 0.25 was allowed and predicting no change gives 0.44. That supports a large change's direction, and not its size. The other quantities are unchecked. No measured shift was compared for Nb. Measured with Ti alone, in other stacks: about +0.25 V for 1 nm of its oxide (Maeng et al., Applied Physics Letters 96, 082905, 2010).", "limits": "There is no silicon channel, gate metal or fixed charge, and the layer was put at the interface by hand. The potentials have no explicit long-range electrostatics. PET-MAD's energies favour large dipoles more than r²SCAN's do, so it probably exaggerates differences between layers. The slab's free faces can set its gap. The melt's height is fixed by an assumed volume for each oxide, which the added thickness mostly repeats.", "note": "This is one small glass. Its step scatters from glass to glass by 0.6 to 1.2 V, depending on the layer, so only the mean of many is a prediction. A state's shares are as the DFT code divides it among the atoms, and another division would give other shares.", "zero_of_the_shifts": "The blank only adds HfO₂ to HfO₂, which should shift nothing, yet its vacuum step lies 0.26 ± 0.05 V from that of the stack with no layer, for an unknown cause. So the zero of these shifts is unsure by about that much, and those from the blank were mostly more negative than the measured ones. This layer's mean shift is negative from the blank and positive from the stack with no layer, so the calculation doesn't show which way it moves a threshold.", "threshold_shift_of_all_cells_V": {"mean": -0.107, "standard_error": 0.066, "cells": 125, "mean_from_the_stack_with_no_layer": 0.155}, "r2SCAN": {"vacuum_step_hafnia_less_silica_eV": -0.928, "slab_gap_eV": 3.123, "highest_filled_state_shares": {"Si": 0.0, "O": 0.95, "Hf": 0.04, "Ti": 0.0, "Nb": 0.0}, "lowest_empty_state_shares": {"Si": 0.0, "O": 0.2, "Hf": 0.03, "Ti": 0.73, "Nb": 0.03}, "threshold_shift_V": -0.905, "largest_force_left_eV_per_angstrom": 0.111, "dopants": {"Nb": {"effective_coordination_number": 4.4, "oxygen_bond_angstrom": 1.903, "share_of_its_oxygens_on_Si": 0.1, "share_of_its_oxygens_on_Hf": 0.5}, "Ti": {"effective_coordination_number": 4.31, "oxygen_bond_angstrom": 1.878, "share_of_its_oxygens_on_Si": 0.24, "share_of_its_oxygens_on_Hf": 0.6}}, "Si_O_Si_bridges": 42, "oxygens_on_one_Si": 12, "O_O_bonds": 0}, "structure_from_the_learned_potentials": {"cell_angstrom": [10.5, 10.5, 29.0], "elements": "Si O O O O Si O Si O O O O O O O O Si O O O O Si Si O Si Si Si Si O O O O O O O O O Si O O O Si Si O O O Si O Si Si Si Si O O Si O O O O O O O Si Si O O Si Si O Si O O Hf O O O Hf O O Hf O Hf Hf Hf O O O Hf Hf Hf O O O O O O O O O O O Hf O Hf Hf O O O Hf Hf O Hf O Hf O O O O O Hf Hf O O O O O Hf O O O O Hf Hf O Hf O O O O O O O Hf Hf Ti O Ti Nb Ti O O Ti O Ti O O O O Ti O O O Nb O O O O O O", "tags": "1111100110011010000000000111011101111111110010011001101101101011000000012121111111212112121212121221222211211111112122222122211122122111222212221111111111111111111111111", "positions_angstrom": [[2.899, 1.073, 10.721], [6.12, 3.576, 10.685], [3.964, 5.953, 14.214], [2.933, 0.995, 12.367], [7.856, 0.46, 14.376], [8.188, 0.898, 6.728], [1.486, 5.811, 5.079], [7.376, 3.459, 11.709], [0.598, 2.284, 11.95], [5.612, 6.841, 7.075], [10.018, 4.666, 8.338], [5.563, 5.978, 11.658], [9.056, 0.796, 11.924], [2.063, 1.444, 7.699], [8.832, 9.119, 10.241], [3.98, 1.221, 5.75], [5.26, 0.381, 6.321], [0.76, 6.857, 7.394], [5.217, 0.581, 7.921], [10.128, 4.132, 5.832], [8.543, 2.496, 7.054], [6.962, 6.324, 7.874], [1.515, 7.2, 5.988], [6.756, 0.891, 5.916], [4.861, 9.972, 9.03], [2.692, 4.264, 10.38], [9.854, 1.886, 10.984], [6.604, 10.289, 15.198], [9.312, 0.175, 5.754], [2.769, 2.632, 10.203], [4.048, 4.89, 9.755], [2.631, 4.501, 11.983], [3.102, 7.544, 6.202], [10.336, 7.422, 11.704], [4.236, 0.275, 10.274], [6.692, 2.67, 12.963], [6.258, 9.388, 9.636], [9.146, 0.258, 13.432], [1.776, 0.158, 9.947], [10.267, 1.484, 9.431], [6.521, 5.629, 9.229], [6.724, 7.172, 15.42], [1.259, 4.335, 5.792], [4.125, 8.691, 8.336], [1.559, 5.235, 9.708], [7.865, 5.227, 7.008], [2.407, 1.551, 6.068], [7.873, 4.924, 12.211], [6.942, 6.21, 12.492], [0.943, 5.465, 8.215], [9.067, 4.085, 7.087], [7.735, 9.16, 9.03], [5.35, 6.824, 16.201], [0.387, 9.993, 7.618], [8.998, 8.311, 11.618], [3.377, 8.157, 18.42], [1.448, 0.438, 5.373], [8.655, 2.959, 10.859], [6.669, 8.714, 14.912], [7.754, 7.709, 8.307], [10.369, 0.89, 14.322], [8.077, 10.421, 8.073], [5.528, 5.033, 10.325], [3.878, 6.944, 15.524], [0.643, 8.482, 5.435], [5.111, 9.277, 5.996], [0.287, 9.986, 5.995], [4.492, 8.036, 6.88], [2.027, 2.975, 5.335], [0.948, 0.635, 8.619], [1.867, 4.512, 7.295], [9.37, 9.162, 13.037], [8.517, 9.729, 22.383], [4.618, 2.171, 17.777], [4.636, 9.722, 23.869], [3.549, 4.536, 18.37], [9.959, 1.039, 19.779], [6.765, 6.3, 14.07], [6.012, 10.07, 19.504], [2.39, 6.276, 18.463], [0.938, 9.52, 20.204], [4.933, 8.024, 19.752], [0.682, 0.968, 23.48], [4.641, 1.014, 19.752], [7.402, 0.98, 22.1], [9.228, 2.909, 16.05], [5.252, 0.417, 14.385], [5.933, 0.975, 23.493], [7.555, 6.149, 18.483], [3.274, 6.213, 22.389], [3.577, 9.683, 20.319], [1.827, 9.715, 23.907], [6.346, 4.431, 18.023], [4.636, 6.217, 23.87], [6.07, 6.132, 19.932], [1.828, 6.212, 23.907], [3.516, 2.769, 20.256], [7.081, 6.229, 23.921], [1.831, 2.714, 23.906], [8.772, 6.158, 20.241], [4.686, 4.472, 21.905], [0.684, 7.966, 23.484], [4.682, 0.97, 21.908], [0.683, 4.465, 23.483], [1.609, 2.002, 13.689], [2.724, 6.376, 16.453], [4.639, 2.724, 23.862], [6.094, 2.552, 19.681], [9.949, 0.981, 16.576], [10.23, 7.856, 19.859], [1.12, 4.532, 17.977], [2.423, 2.781, 18.304], [6.442, 7.961, 18.35], [10.156, 4.386, 19.737], [9.929, 0.98, 21.896], [2.91, 0.744, 18.552], [9.933, 7.974, 21.9], [4.686, 7.965, 21.911], [9.886, 9.729, 23.854], [5.933, 4.475, 23.495], [8.519, 6.228, 22.388], [8.595, 1.173, 18.152], [7.404, 7.977, 22.103], [7.082, 2.726, 23.915], [7.079, 9.726, 23.912], [8.91, 7.842, 18.361], [5.001, 4.402, 19.777], [8.779, 9.753, 20.126], [2.155, 0.965, 22.092], [9.888, 6.223, 23.862], [9.111, 4.73, 18.068], [8.517, 2.729, 22.384], [3.272, 9.716, 22.39], [10.298, 5.988, 15.988], [7.646, 9.63, 18.294], [0.855, 6.17, 19.905], [9.931, 4.477, 21.899], [2.16, 7.964, 22.099], [7.404, 4.482, 22.104], [2.156, 4.465, 22.094], [0.855, 2.611, 19.615], [9.89, 2.725, 23.856], [5.935, 7.972, 23.498], [3.272, 2.717, 22.385], [9.947, 7.792, 16.609], [2.417, 0.516, 14.876], [2.662, 4.829, 13.738], [0.036, 4.172, 16.352], [2.099, 9.616, 18.828], [0.371, 8.402, 15.098], [0.865, 7.967, 17.969], [3.43, 9.967, 13.974], [1.123, 2.352, 16.716], [5.387, 2.389, 14.229], [8.932, 2.766, 20.304], [9.097, 9.552, 16.56], [2.232, 8.987, 12.855], [7.957, 6.855, 16.39], [6.321, 2.635, 17.669], [3.713, 8.504, 15.017], [3.618, 3.06, 14.082], [3.585, 6.311, 20.203], [0.807, 7.923, 13.341], [6.149, 2.811, 15.718], [0.497, 0.236, 18.108], [1.451, 6.288, 13.638], [1.16, 3.847, 14.57], [7.626, 7.551, 11.916], [6.579, 0.164, 16.756]]}, "structure_after_r2SCAN": {"cell_angstrom": [10.5, 10.5, 29.0], "elements": "Si O O O O Si O Si O O O O O O O O Si O O O O Si Si O Si Si Si Si O O O O O O O O O Si O O O Si Si O O O Si O Si Si Si Si O O Si O O O O O O O Si Si O O Si Si O Si O O Hf O O O Hf O O Hf O Hf Hf Hf O O O Hf Hf Hf O O O O O O O O O O O Hf O Hf Hf O O O Hf Hf O Hf O Hf O O O O O Hf Hf O O O O O Hf O O O O Hf Hf O Hf O O O O O O O Hf Hf Ti O Ti Nb Ti O O Ti O Ti O O O O Ti O O O Nb O O O O O O", "tags": "1111100110011010000000000111011101111111110010011001101101101011000000012121111111212112121212121221222211211111112122222122211122122111222212221111111111111111111111111", "positions_angstrom": [[2.856, 1.018, 10.704], [6.094, 3.436, 10.464], [4.066, 5.756, 13.97], [2.91, 0.942, 12.342], [7.806, 0.349, 14.185], [8.188, 0.898, 6.728], [1.486, 5.811, 5.079], [7.298, 3.317, 11.55], [0.58, 2.207, 11.965], [5.612, 6.841, 7.075], [10.018, 4.666, 8.338], [5.454, 5.806, 11.516], [9.071, 0.665, 11.795], [2.063, 1.444, 7.699], [8.849, 9.087, 10.181], [3.98, 1.221, 5.75], [5.26, 0.381, 6.321], [0.76, 6.857, 7.394], [5.217, 0.581, 7.921], [10.128, 4.132, 5.832], [8.543, 2.496, 7.054], [6.962, 6.324, 7.874], [1.515, 7.2, 5.988], [6.756, 0.891, 5.916], [4.861, 9.972, 9.03], [2.7, 4.175, 10.254], [9.867, 1.829, 10.963], [6.558, 10.21, 15.026], [9.312, 0.175, 5.754], [2.7, 2.544, 10.119], [4.032, 4.734, 9.515], [2.806, 4.392, 11.842], [3.102, 7.544, 6.202], [10.284, 7.267, 11.521], [4.217, 0.248, 10.275], [6.559, 2.507, 12.752], [6.258, 9.394, 9.637], [9.1, 0.072, 13.272], [1.754, 0.086, 9.927], [10.296, 1.505, 9.398], [6.524, 5.601, 9.201], [6.691, 7.066, 15.24], [1.259, 4.335, 5.792], [4.125, 8.691, 8.336], [1.564, 5.215, 9.7], [7.865, 5.227, 7.008], [2.407, 1.551, 6.068], [7.768, 4.775, 12.08], [6.855, 6.081, 12.292], [0.943, 5.465, 8.215], [9.067, 4.085, 7.087], [7.726, 9.16, 9.013], [5.325, 6.661, 16.012], [0.387, 9.993, 7.618], [8.945, 8.151, 11.476], [3.454, 7.903, 18.085], [1.448, 0.438, 5.373], [8.628, 2.844, 10.786], [6.615, 8.627, 14.814], [7.754, 7.709, 8.307], [10.35, 0.634, 14.156], [8.077, 10.421, 8.073], [5.476, 4.893, 10.165], [3.893, 6.758, 15.252], [0.643, 8.482, 5.435], [5.111, 9.277, 5.996], [0.287, 9.986, 5.995], [4.492, 8.036, 6.88], [2.027, 2.975, 5.335], [0.948, 0.635, 8.619], [1.867, 4.512, 7.295], [9.254, 8.97, 12.91], [8.633, 9.5, 22.048], [4.653, 1.943, 17.471], [4.752, 9.493, 23.534], [3.618, 4.308, 18.001], [10.054, 0.827, 19.463], [6.717, 6.265, 13.856], [6.072, 9.824, 19.239], [2.462, 6.036, 18.134], [1.03, 9.292, 19.877], [5.008, 7.8, 19.428], [0.798, 0.738, 23.145], [4.682, 0.771, 19.417], [7.518, 0.751, 21.764], [9.255, 2.705, 15.806], [5.207, 0.303, 14.225], [6.05, 0.746, 23.158], [7.623, 5.923, 18.182], [3.39, 5.984, 22.054], [3.645, 9.448, 19.977], [1.943, 9.486, 23.572], [6.455, 4.179, 17.744], [4.752, 5.987, 23.535], [6.144, 5.905, 19.612], [1.945, 5.983, 23.572], [3.601, 2.545, 19.902], [7.198, 5.999, 23.586], [1.948, 2.484, 23.571], [8.872, 5.934, 19.915], [4.802, 4.243, 21.57], [0.801, 7.736, 23.149], [4.799, 0.741, 21.573], [0.8, 4.236, 23.148], [1.575, 1.869, 13.752], [2.7, 6.144, 16.103], [4.756, 2.495, 23.527], [6.18, 2.274, 19.33], [9.972, 0.759, 16.298], [10.319, 7.626, 19.534], [1.19, 4.283, 17.613], [2.518, 2.533, 17.89], [6.523, 7.755, 18.058], [10.252, 4.156, 19.409], [10.045, 0.75, 21.561], [2.967, 0.5, 18.201], [10.05, 7.744, 21.565], [4.803, 7.735, 21.576], [10.003, 9.499, 23.519], [6.049, 4.246, 23.16], [8.636, 5.999, 22.053], [8.655, 0.969, 17.892], [7.521, 7.747, 21.768], [7.198, 2.497, 23.58], [7.195, 9.497, 23.577], [8.982, 7.631, 18.063], [5.066, 4.179, 19.424], [8.88, 9.529, 19.808], [2.272, 0.736, 21.757], [10.004, 5.994, 23.526], [9.201, 4.539, 17.75], [8.634, 2.5, 22.049], [3.388, 9.487, 22.055], [10.294, 5.852, 15.685], [7.713, 9.432, 18.038], [0.949, 5.936, 19.557], [10.047, 4.248, 21.564], [2.276, 7.734, 21.764], [7.52, 4.253, 21.769], [2.272, 4.235, 21.758], [0.943, 2.376, 19.211], [10.006, 2.496, 23.521], [6.051, 7.743, 23.162], [3.388, 2.487, 22.05], [9.975, 7.603, 16.32], [2.401, 0.238, 14.773], [2.681, 4.709, 13.581], [0.021, 4.024, 16.058], [2.156, 9.372, 18.485], [0.422, 8.278, 14.86], [0.932, 7.774, 17.658], [3.4, 9.812, 13.756], [1.22, 2.127, 16.205], [5.288, 2.258, 14.045], [9.041, 2.553, 19.977], [9.066, 9.366, 16.284], [2.185, 8.924, 12.58], [7.956, 6.664, 16.127], [6.404, 2.353, 17.4], [3.719, 8.292, 14.714], [3.508, 2.925, 14.065], [3.676, 6.046, 19.861], [0.819, 7.804, 13.098], [6.145, 2.677, 15.464], [0.562, 0.028, 17.779], [1.544, 6.206, 13.368], [1.076, 3.81, 14.319], [7.556, 7.38, 11.637], [6.595, 0.128, 16.581]]}, "run_times": ["melt and quench of 2 cells with the learned potential PET-MAD, 64 runs (169 atoms): 2,472 to 5,498 s each on 4 vCPUs (AMD EPYC, Intel Xeon).", "r²SCAN relaxation, 127 runs (169 atoms): 113 to 826 s each on 16 vCPUs (AMD EPYC, Intel Xeon).", "HSE06 single point, 4 runs (169 atoms): 507 to 950 s each on 16 vCPUs (AMD EPYC, Intel Xeon)."]}